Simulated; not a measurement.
{"formula": "K2Te", "space_group": "Fm-3m", "property": "the band gap as a Kohn–Sham gap plus an explicit derivative discontinuity", "method": {"name": "the GLLB-SC potential, starting from the crystal as relaxed in r²SCAN+rVV10", "program": "GPAW 26.7.0", "run_in": "GLLB-SC", "in_general": "Kuisma and colleagues' potential (2010) models exact exchange, and jumps when an electron is added. It runs self-consistently on the ground state's structure, in any antiferromagnetic order, without spin–orbit coupling. Against measured gaps (Tran and Blaha's list, 2017), at measured cells, ours err by 0.35 eV without bias for 29 common s–p semiconductors. They average 0.8 eV too high for 19 wide-gap insulators, and 0.9 too low for four copper(I) compounds. GPAW gives the levels and the discontinuity, and our own scripts find the band edges. Any check in JDFTx uses pseudopotentials from an atomic solver of our own, since it can't read GPAW's files."}, "values": {"band_gap_in_GLLB-SC_in_eV": 5.35, "excess_of_the_least_direct_gap_over_the_band_gap_in_GLLB-SC_in_eV": 0.05}, "structure": {"cell": {"a": 8.12}, "sites": [["K", "8c", 0.25, 0.25, 0.25], ["Te", "4a", 0, 0, 0]], "relaxed_in": "r²SCAN+rVV10", "starting_structure": "a measured one from the Crystallography Open Database"}, "notes_on_the_results": {"notes": ["Band gap in GLLB-SC, by GPAW, on the structure that r²SCAN+rVV10 gave: 5.35 eV, indirect, from L to Γ. The least direct gap is 5.39 eV, at Γ.", "The Kohn–Sham levels lie 3.23 eV apart, and the derivative discontinuity raises the empty ones by 2.12 eV.", "Band gap in r²SCAN+rVV10 itself, by our DFT code in the ground state: 2.54 eV, indirect, from L to Γ."]}, "run_times": {"this_calculation": ["GPAW, GLLB-SC ground state and band-edge search (3 atoms, 4×4×4 k-mesh): 83 s on 16 vCPUs (AMD EPYC)."]}}